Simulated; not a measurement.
{"formula": "CrO2", "space_group": "P4_2/mnm", "property": "optical response and colour of a metal", "method": {"name": "r²SCAN+U (U = 1 eV on Cr)", "program": "dft", "known_error": "In our tests on 21 metals, its reflectance near 633 nm missed the measured one by 4 percentage points in the median, but by 19 to 28 in copper, TiN and AuAl₂, and in an earlier test by 38 in VN."}, "notes": ["The spectrum is that of independent particles, without local fields or spin–orbit coupling. The free electrons' damping isn't calculated, but taken as 0.1 eV. The transitions between bands are smeared by 0.1 eV, and their lifetimes, which would smooth peaks and dips, are left out.", "A reflectance is a flat surface's at normal incidence, and the colour is that of its mirror reflection in daylight. They and ε are means over polarisations. The film is free-standing and has that mean ε, and the sunlight is AM1.5G. The sphere is far smaller than the wavelength, and a value for a range is a mean over photon energy. The dip is the lowest clear local minimum from 390 to 750 nm, and its place is only rough.", "These are the figures of the magnetic order that is given, and can change much with that order. The plasma energy and colour can be far off if the moments are false.", "The lowest plasmon is taken as the first energy at which ε₁ rises through zero with an ε₂ under 2, or under 5 if that zero is sharp. The strongest peak of energy loss can lie far higher. Over 8 eV ε₁ often grazes zero, so the plasmon can be many eV wide, and another zero could have counted. Its energy hasn't been tested against measurement.", "The remaining notes are on the crystal's structure and ground state.", "r²SCAN+U can choose the wrong magnetic order, or give one to a crystal that really has none."], "caution": "The crystal's structure or ground state is in some doubt; see the notes after the results.", "values": {"unscreened_plasma_energy_of_free_electrons_eV": 2.06, "least_unscreened_plasma_energy_over_polarisations_eV": 1.8, "polarisation_of_plasmon_and_onset": "across c", "lowest_plasmon_eV": 10.31, "interband_onset_eV": null, "reflectance_percent": {"450 nm": 16, "550 nm": 13, "633 nm": 14, "650 nm": 17}, "permittivity_at_633_nm": {"ε1": 1.2, "ε2": 2.3}, "dip_in_reflectance": {"wavelength_nm": 600, "reflectance_percent": 10}, "interband_ε2": {"0.5 eV": 16, "0.75 eV": 16, "1 eV": 16, "1.25 eV": 11, "1.5 eV": 7.4, "2 eV": 2.0, "3 eV": 1.3, "5 eV": 7.6}, "colour_CIELAB": {"L*": 42, "a*": -1, "b*": -8, "C*": 8}, "sunlight_absorbed_by_an_opaque_piece_percent": 68, "daylight_through_a_10_nm_film_percent": 81, "width_of_hyperbolic_range_eV": 0.0, "absorption_of_a_small_sphere_in_water_um2_per_um3": {"400 to 700 nm": 9.9, "700 to 1350 nm": 16}, "mean_interband_ε2_from_800_to_2500_nm": 13}, "measured": ["Measured on CrO2 (rutile, P42/mnm): plasma energy 2 eV (film, approximate, decoupled (unscreened) plasma energy, optical reflectivity)."], "structure": {"cell": {"a": 4.41, "c": 2.925}, "sites": [["Cr", "2a", 0, 0, 0], ["O", "4f", 0.3025, 0.3025, 0]], "relaxed_in": "r²SCAN+U (U = 1 eV on Cr)", "starting_structure": "a measured one from the Crystallography Open Database"}, "ground_state": {"method": "r²SCAN+U", "program": "dft", "energy_above_hull_meV_per_atom": 0, "magnetic_order": "ferromagnetic"}, "notes_on_the_results": {"notes": ["The free electrons' plasma energy is 2.06 eV (2.2 across c and 1.8 along c). The plasmon is given for light polarised across c, where the crystal conducts best. That polarisation's ε₁ first rises through zero at 0.75 eV, but with an ε₂ of 16 that is too damped to count as a plasmon. The lowest zero that is sharp, or has little loss, is the plasmon at 10.31 eV.", "Up to 8 eV, the mean ε₂ of the transitions between bands has local peaks of 8.3 at 4.8 eV and 7.9 at 6.2 eV. For light polarised across c, the ε₂ of the transitions between bands is already over 1 at 0.3 eV, the lowest energy that is looked at, so no onset is given. A clear window, in which it stays under 1 just above the plasmon, is looked for only where the plasmon lies under 5 eV.", "At 633 nm, by axis, ε is 0.93 + 2.7i across c and 1.7 + 1.4i along c. Depending on the polarisation, it reflects 17% across c and 7% along c, a contrast of 10 points.", "Between 0.5 and 5 eV, a small sphere of it in water absorbs with its most prominent peak at 1.72 eV, where its cross-section for each volume is 30 μm² per μm³ and ε is −0.75 + 2.9i for the polarisation that absorbs most. By 5 eV that cross-section has risen further, to 39. The sphere's plasmon needs ε₁ near −3.5 and a small ε₂.", "From 6.51 eV to 7.82 eV, ε₁ is negative for one polarisation and positive for another, and that is the widest of several such stretches. But to count as hyperbolic it has to be larger in size than ε₂ in both, and no such range is 0.05 eV wide. Within that stretch it comes nearest at 7.16 eV, where ε is −1.1 + 4.9i across c and 1.5 + 6.2i along c.", "The remaining notes are on the crystal's structure and ground state.", "The crystal comes out as a metal with its U, which suits insulators: a U favours moments, and an order of charges or orbitals that would open a gap can be missed."]}, "run_times": {"this_property": ["r²SCAN+U single point with independent-particle optics (6 atoms, 1,536 k-points, 31 empty bands, spin-polarised): 26 min on 4 vCPUs (AMD EPYC)."]}}